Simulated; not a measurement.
{"formula": "GaAl3O6", "space_group": "R-3", "property": "point defect", "of": {"defect": "Al vacancy", "site": ["Al", "6c", 0, 0, 0.4272]}, "method": {"name": "HSE06 supercell at one k-point, with the atoms held where r²SCAN left them after a search in PBEsol, and corrected for its size", "program": "VASP 6.6.1, with our DFT code for the band gap and the permittivities, and pydefect 0.10.1 for the correction", "known_error": "This sort of defect wasn't checked systematically, but donors' levels deeper than 0.1 eV were 0.3 eV from measured ones on average, and anion vacancies' 0.5 eV; it binds localised holes less deeply than our study in r²SCAN, by up to 2 eV in the widest gaps."}, "notes": ["At a charge of −1 or above, the vacancy's holes can bond the anions around it in many ways. So further starting structures brought those anions together, or moved one towards the empty site. The most promising new structures, if any, were also relaxed in r²SCAN, and count where it finds them clearly lower. A still lower one isn't ruled out.", "Only the nearest neighbours are listed, so longer bonds may be left out.", "The remaining notes are on the crystal's structure and ground state.", "The gap in r²SCAN is typically 20 to 30% too narrow, by our tests."], "caution": "Some of these results are doubtful; see the notes after them.", "structure": {"cell": {"a": 4.816, "c": 26.233}, "sites": [["Ga", "6c", 0, 0, 0.0722], ["Al", "6c", 0, 0, 0.1751], ["Al", "6c", 0, 0, 0.3246], ["Al", "6c", 0, 0, 0.4272], ["O", "18f", 0.0011, 0.3114, 0.1259], ["O", "18f", 0.0115, 0.7051, 0.3746]], "relaxed_in": "r²SCAN", "starting_structure": "an ordered model of a disordered alloy, made by putting other elements into a structure from the Materials Project or the Crystallography Open Database and relaxing it with the learned potential PET-OMat"}, "values": {"host_band_gap_eV": 6.88, "stable_charges": null, "transition_levels": [{"charges": "+2/+1", "above_valence_band_eV": null, "below_conduction_band_eV": null}, {"charges": "+1/-2", "above_valence_band_eV": null, "below_conduction_band_eV": null}, {"charges": "-2/-3", "above_valence_band_eV": 2.37, "below_conduction_band_eV": 4.51}]}, "ground_state": {"method": "r²SCAN", "program": "our DFT code", "energy_above_hull_meV_per_atom": 13, "magnetic_order": "none"}, "notes_on_the_results": {"notes": ["Charges from +3 to −3 were calculated, in a supercell of 80 atoms whose images lie 9.6 Å apart. There, at one mean-value k-point, away from Γ, VASP relaxed 58 defect structures with PBEsol, and then, with r²SCAN, the best at each charge that the defect held. A relaxation stops, often at its first step in the second functional, once it is predicted to gain under 4 meV more in the first or 8 meV in the second, and that gain is counted. One that runs out of steps may have up to 50 meV left. The size correction (after Kumagai and Oba) uses a static permittivity of 10.0 to 12.8 by axis. Of three sites it is on the one that is lowest at a charge of −3, by 0.23 and 0.29 eV in PBEsol. Its other charges were started only there, and on another site its levels may differ.", "VASP then ran HSE06 on four of the defect's structures and on the perfect cell, with the atoms held. Those are the states that were stable in r²SCAN or might become so, and the hybrid hasn't tested any other charge. The valence-band top is the perfect cell's highest level, moved by r²SCAN's step from its k-point to the true top, and the gap of 6.9 eV is HSE06's by our DFT code.", "As the Fermi level rises through the gap, the defect's charge seems to go from +2 to +1, then −2, then −3. (+2/+1) isn't settled, and came out 0.76 eV above the valence-band top and 6.12 eV below the conduction-band bottom. (+1/−2) isn't settled: at a charge of 0, a further hole may well be held like the one before it, but this method can't show by how much. The charge of +1 may not be stable at all, since the state at a charge of −1 may lie lower. (−2/−3) lies 2.37 eV above the valence-band top and 4.51 eV below the conduction-band bottom.", "Counting from the valence-band top, the study from r²SCAN's energies, in the same gap, has (+2/+1) at 1.04 eV; (+1/−2) unsettled at 1.57 eV; (−2/−3) at 3.25 eV. That study's energy at a charge of −2 isn't plain r²SCAN's, whose self-interaction tends to spread a carrier. The trapped hole's energy is taken from its orbital, as calculated in the same structure without that carrier. Not all of that study's levels are settled.", "At a charge of −3, its 6 nearest O (at first 1.86 to 2.00 Å away) move about 0.15 Å outwards. At a charge of −2, with one unpaired electron and 74% of the atoms' spin on one O, its 6 nearest O (at first 1.86 to 2.00 Å away) move about 0.15 Å outwards. At a charge of +1, one O atom nearby moves 1.7 Å, into the empty site, and then has 2 O at 1.49 Å. At a charge of +2, with one unpaired electron and 83% of the atoms' spin on three O, one O atom nearby moves 1.8 Å, into the empty site, and then has 2 O at 1.36 to 1.44 Å.", "At a charge of +2, HSE06 leaves a force of 1.9 eV/Å, net of any in the perfect cell, on an atom, so that state might gain up to some tenths of an eV by relaxing. With self-interaction taken out, the study in r²SCAN traps a hole 3.25 eV from the valence-band top, at a charge of −2. Methods can differ by half an eV or more on such a carrier, even on one structure.", "These further numbers aren't settled. By HSE06's own states, at +2, +1, −2 and −3, (+1/−2) lies 1.84 eV above the valence-band top.", "HSE06 often makes so wide a gap too narrow, by a few tenths of an eV or, in the widest, by over 2 eV, so levels may lie further from one edge or both than is given, and one just inside the true gap may be missed."]}, "run_times": {"this_property": ["Our DFT code, r²SCAN single point (20 atoms, 50 k-points): 4 s on 4 vCPUs (AMD EPYC 9R45).", "Our DFT code, HSE06 single point with band energies (20 atoms, 32 k-points, bands at 1 k-point): 32 s on 16 vCPUs (AMD EPYC).", "Our DFT code, r²SCAN single point with band energies (20 atoms, 108 k-points, bands at 4 k-points): 10 s on 4 vCPUs (AMD EPYC).", "Our DFT code, r²SCAN DFPT Γ-point phonons, permittivity and Born charges with their ground state (20 atoms, 50 k-points, further k-points of its own for the field's response): 23 s on 16 vCPUs (AMD EPYC).", "pydefect, finite-size charge corrections, 74 runs: 2 to 4 s each on 4 vCPUs, summing to 2.6 min.", "Its runs, timed or not, include those on the perfect crystal, and the semilocal search for the defect's structures."]}}